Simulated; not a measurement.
{"formula": "CaThBr6", "space_group": "Pmma", "property": "Bader charges", "method": {"name": "r²SCAN+rVV10, with Bader's analysis of the density", "program": "our DFT code", "known_error": "In our tests on over 100 crystals, our DFT code's and VASP's mean charges of an element differed by 0.01 e in the median, and by about 0.3 e at most, in perchlorates, where our DFT code's match a calculation with all the electrons."}, "notes": ["Sites are numbered by element in the order of the structure's list, and are given only where an element's atoms differ by 0.05 e or more.", "A Bader charge is not an oxidation state: in a salt it's usually smaller, and in an alloy it also counts how the atoms share the space.", "Our own script averages the atoms' charges, and gives any maximum of the density on a bond between two like atoms of a non-metal or metalloid to those atoms.", "The values leave out spin–orbit coupling.", "The remaining notes are on the crystal's structure and ground state.", "The gap of a halide in r²SCAN+rVV10 is typically 25 to 35% too narrow, by our tests."], "structure": {"cell": {"a": 9.08, "b": 4.211, "c": 12.13}, "sites": [["Ca", "2e", 0.25, 0, 0.2328], ["Th", "2f", 0.25, 0.5, 0.7564], ["Br", "2e", 0.25, 0, 0.587], ["Br", "2f", 0.25, 0.5, 0.0664], ["Br", "4i", 0.0668, 0, 0.8633], ["Br", "4j", 0.0565, 0.5, 0.3478]], "relaxed_in": "r²SCAN+rVV10", "starting_structure": "a calculated one from the Materials Project"}, "values": {"mean_charges_e": {"Ca": 1.58, "Th": 2.46, "Br": -0.67}, "charges_of_unlike_sites_e": {"Br1": -0.6, "Br2": -0.75, "Br3": -0.64, "Br4": -0.71}, "mean_basin_volumes_Å3": {"Ca": 14.0, "Th": 20.5, "Br": 32.9}}, "ground_state": {"method": "r²SCAN+rVV10", "program": "our DFT code", "energy_above_hull_meV_per_atom": 42, "magnetic_order": "none"}, "run_times": {"this_property": ["Our DFT code, r²SCAN+rVV10 single point with Bader charges (16 atoms, 84 k-points): 11 s on 16 vCPUs (AMD EPYC)."]}}